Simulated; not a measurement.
{"material": "amorphous SiO₂/largely crystalline HfO₂ with an oxide layer of 75% Ti and 25% Dy", "family": "dipole layers between amorphous silica and largely crystalline hafnia", "design": {"dopant": "Dy", "codopant": "Ti", "share": 75}, "added_cations_1e14_per_cm2": {"Dy": 1.81, "Ti": 5.44}, "method": "Learned potentials made this structure. NEP89 quenched the two films, and PET-MAD relaxed them, and then, with every mass set to 25 u, melted the middle of the stack at 5000 K, held it at 3200 K for 4.5 ps, cooled it to 1400 K in 9 ps and then to 100 K, and relaxed it. r²SCAN in our DFT code at 500 eV (PAW, Γ point, dipole correction) then relaxed it for up to 12 steps, towards 0.12 eV/Å. Atoms tagged 0 stayed where the potentials put them, and those tagged 2 moved as one body. The undoped stacks' and crystalline oxides' values were calculated beforehand in our DFT code, with the same PAW files. A threshold shift is the vacuum step of a blank, which is the same stack with a layer of HfO₂, less this stack's. The learned potential is poor for open 4f shells, so it melted Y in place of Dy, and only the DFT relaxation tells the two apart. There Dy is trivalent, with its 4f electrons held in the core, so their levels are left out of the gap.", "check_against_measurements": "This method missed its check: for six elements, differences between mean shifts were 0.32 V off, where 0.25 was allowed and predicting no change gives 0.44. That supports a large change's direction, and not its size. The other quantities are unchecked. Measured with Dy alone, in other stacks: about −0.25 V from a 1 nm cap, of which an unknown share reached the interface (Van Elshocht et al., Journal of Vacuum Science and Technology B 27, 209, 2009). Measured with Ti alone, in other stacks: about +0.25 V for 1 nm of its oxide (Maeng et al., Applied Physics Letters 96, 082905, 2010).", "limits": "There is no silicon channel, gate metal or fixed charge, and the layer was put at the interface by hand. The potentials have no explicit long-range electrostatics. PET-MAD's energies favour large dipoles more than r²SCAN's do, so it probably exaggerates differences between layers. The slab's free faces can set its gap. The melt's height is fixed by an assumed volume for each oxide, which the added thickness mostly repeats.", "note": "This is one small glass. Its step scatters from glass to glass by 0.6 to 1.2 V, depending on the layer, so only the mean of many is a prediction. A state's shares are as our DFT code divides it among the atoms, and another division would give other shares.", "caution": "Some of these results are doubtful; see the notes after them.", "zero_of_the_shifts": "The blank only adds HfO₂ to HfO₂, which should shift nothing, yet its vacuum step lies 0.26 ± 0.05 V from that of the stack with no layer, for an unknown cause. So the zero of these shifts is unsure by about that much, and those from the blank were mostly more negative than the measured ones. This layer's mean shift is negative from the blank and positive from the stack with no layer, so the calculation doesn't show which way it moves a threshold.", "threshold_shift_of_all_cells_V": {"mean": -0.011, "standard_error": 0.064, "cells": 127, "mean_from_the_stack_with_no_layer": 0.257}, "r2SCAN": {"vacuum_step_hafnia_less_silica_eV": -1.022, "slab_gap_eV": 3.031, "highest_filled_state_shares": {"Si": 0.0, "O": 0.95, "Hf": 0.05, "Dy": 0.0, "Ti": 0.0}, "lowest_empty_state_shares": {"Si": 0.01, "O": 0.19, "Hf": 0.01, "Dy": 0.0, "Ti": 0.78}, "threshold_shift_V": -1.07, "largest_force_left_eV_per_angstrom": 0.066, "dopants": {"Dy": {"effective_coordination_number": 6.71, "oxygen_bond_angstrom": 2.311, "share_of_its_oxygens_on_Si": 0.27, "share_of_its_oxygens_on_Hf": 0.53}, "Ti": {"effective_coordination_number": 4.89, "oxygen_bond_angstrom": 1.91, "share_of_its_oxygens_on_Si": 0.46, "share_of_its_oxygens_on_Hf": 0.5}}, "Si_O_Si_bridges": 41, "oxygens_on_one_Si": 14, "O_O_bonds": 0}, "structure_from_the_learned_potentials": {"cell_angstrom": [10.5, 10.5, 29.0], "elements": "Si O Si Si Si O O O O Si O O Si O O O O O Si O O Si O O Si Si O Si O Si O O O O Si O O Si O Si O O O Si Si O Si Si Si O Si O O O Si O O O O O O O O Si O O O O O Si O O O Hf Hf Hf Hf Hf Hf O Hf O Hf O O O O O Hf Hf O O O O Hf O O O Hf O O O O O Hf O O O O Hf Hf Hf Hf O O O O O O O O Hf O Hf O O O Hf O O O O Hf O O O O Hf O Hf O O Hf O O O Dy O O O O Ti O Ti O O Ti O O O Ti O Ti O O Ti Dy", "tags": "11110110001110111110001100100110001001000111100100111100011001000011011112122121111121212221122221111212121121221211221111211221112211222222122211111111111111111111111", "positions_angstrom": [[9.497, 8.777, 12.013], [8.776, 10.243, 12.014], [5.458, 8.724, 11.048], [2.298, 7.301, 9.631], [8.864, 7.868, 6.463], [10.402, 2.002, 11.961], [1.761, 6.024, 10.543], [5.533, 2.681, 6.801], [7.373, 4.471, 6.161], [2.384, 2.802, 9.016], [4.099, 1.392, 15.091], [9.24, 3.912, 10.411], [5.148, 5.006, 11.968], [10.433, 10.126, 8.692], [4.639, 9.937, 10.41], [9.06, 1.417, 9.878], [9.136, 8.059, 10.586], [3.354, 1.755, 9.801], [7.959, 7.525, 9.551], [9.747, 3.645, 5.512], [7.304, 3.575, 8.605], [9.928, 2.061, 5.892], [8.752, 8.247, 13.41], [0.508, 8.755, 12.636], [4.35, 5.27, 8.921], [6.373, 3.944, 7.311], [2.288, 8.54, 10.679], [0.784, 9.171, 7.68], [3.167, 4.187, 8.802], [0.37, 3.919, 15.536], [1.013, 4.291, 12.394], [6.188, 0.344, 5.782], [8.029, 0.079, 7.627], [1.421, 7.861, 8.365], [0.733, 2.84, 13.038], [2.064, 2.247, 7.553], [4.922, 0.519, 8.135], [5.771, 2.058, 12.09], [10.311, 8.581, 6.542], [8.949, 4.845, 6.294], [3.718, 6.763, 9.0], [3.546, 4.856, 12.292], [6.271, 9.203, 14.919], [8.486, 4.561, 9.154], [4.711, 0.878, 9.699], [1.906, 10.106, 6.996], [2.13, 1.106, 6.42], [10.066, 2.533, 10.483], [5.07, 1.144, 6.634], [5.334, 5.141, 7.652], [3.32, 1.155, 13.651], [2.922, 3.701, 17.869], [6.682, 1.238, 13.172], [7.885, 5.933, 9.72], [7.746, 10.481, 6.022], [3.649, 1.097, 5.836], [9.071, 6.394, 5.788], [5.184, 5.13, 10.33], [5.978, 3.64, 12.302], [9.815, 1.931, 7.521], [0.899, 1.515, 5.421], [5.907, 1.654, 10.509], [9.45, 4.824, 7.85], [9.256, 0.728, 8.46], [8.181, 7.773, 7.948], [7.981, 8.925, 5.582], [1.935, 6.731, 13.11], [6.288, 9.063, 12.417], [8.751, 1.072, 5.304], [2.059, 5.484, 12.066], [6.514, 8.131, 9.978], [0.986, 2.856, 9.788], [1.669, 6.44, 19.972], [6.885, 9.097, 23.266], [1.468, 7.636, 18.165], [8.635, 6.513, 22.167], [5.132, 1.261, 22.165], [3.356, 5.183, 19.312], [5.133, 6.51, 22.168], [5.807, 6.092, 12.998], [6.731, 5.312, 19.501], [6.68, 10.472, 17.425], [10.398, 10.292, 19.586], [5.024, 6.182, 20.129], [1.632, 10.392, 23.636], [3.759, 8.006, 14.24], [10.388, 5.104, 21.688], [1.57, 1.129, 20.042], [10.384, 9.099, 23.267], [1.633, 6.511, 22.172], [10.38, 10.353, 21.683], [2.923, 1.206, 17.816], [8.622, 0.845, 19.919], [3.382, 10.348, 21.681], [10.384, 3.847, 23.269], [6.885, 2.374, 21.877], [1.631, 2.698, 23.692], [4.194, 9.18, 18.018], [5.798, 8.721, 16.976], [1.678, 3.932, 19.898], [1.801, 9.226, 19.35], [8.635, 7.948, 23.694], [5.404, 2.19, 17.375], [5.133, 10.389, 23.638], [6.9, 1.341, 18.924], [10.385, 7.63, 21.877], [4.299, 4.253, 15.713], [4.25, 1.703, 12.468], [8.632, 10.39, 23.642], [3.433, 10.472, 19.322], [8.635, 1.262, 22.167], [3.384, 9.097, 23.265], [8.72, 7.265, 17.844], [1.633, 7.951, 23.696], [5.165, 1.01, 19.929], [3.028, 6.452, 17.773], [6.886, 10.347, 21.681], [3.383, 7.623, 21.88], [5.466, 6.8, 15.816], [8.635, 6.12, 19.955], [9.976, 3.495, 18.577], [1.358, 2.487, 18.496], [10.383, 2.381, 21.874], [10.033, 1.118, 15.975], [1.389, 7.71, 16.093], [6.884, 7.624, 21.878], [8.63, 5.139, 23.639], [10.469, 8.34, 14.799], [9.915, 8.58, 18.772], [6.856, 7.784, 18.323], [5.134, 2.697, 23.691], [3.38, 5.096, 21.685], [0.01, 5.087, 19.654], [0.942, 2.649, 16.41], [6.881, 5.098, 21.683], [3.383, 2.374, 21.878], [5.132, 5.139, 23.641], [3.382, 3.846, 23.269], [8.635, 2.698, 23.694], [1.631, 1.263, 22.163], [0.023, 6.202, 17.99], [5.134, 7.948, 23.692], [6.884, 3.845, 23.267], [1.633, 5.14, 23.648], [8.436, 0.398, 14.872], [9.02, 7.992, 16.077], [6.571, 1.465, 15.562], [1.474, 4.896, 15.061], [4.36, 7.819, 11.847], [0.12, 0.752, 17.86], [7.285, 3.375, 19.068], [7.645, 10.04, 13.431], [8.336, 1.893, 17.034], [5.792, 5.018, 16.417], [2.869, 10.166, 13.199], [9.555, 4.543, 16.17], [5.441, 7.792, 13.764], [10.226, 2.92, 14.342], [0.481, 10.144, 15.185], [5.204, 4.855, 18.156], [3.845, 2.53, 16.706], [6.999, 3.707, 15.872], [2.568, 8.507, 12.491], [7.606, 5.482, 17.581], [2.013, 2.104, 13.64], [8.375, 3.735, 17.311], [3.023, 6.267, 15.457]]}, "structure_after_r2SCAN": {"cell_angstrom": [10.5, 10.5, 29.0], "elements": "Si O Si Si Si O O O O Si O O Si O O O O O Si O O Si O O Si Si O Si O Si O O O O Si O O Si O Si O O O Si Si O Si Si Si O Si O O O Si O O O O O O O O Si O O O O O Si O O O Hf Hf Hf Hf Hf Hf O Hf O Hf O O O O O Hf Hf O O O O Hf O O O Hf O O O O O Hf O O O O Hf Hf Hf Hf O O O O O O O O Hf O Hf O O O Hf O O O O Hf O O O O Hf O Hf O O Hf O O O Dy O O O O Ti O Ti O O Ti O O O Ti O Ti O O Ti Dy", "tags": "11110110001110111110001100100110001001000111100100111100011001000011011112122121111121212221122221111212121121221211221111211221112211222222122211111111111111111111111", "positions_angstrom": [[9.375, 8.799, 11.972], [8.661, 10.266, 11.992], [5.351, 8.672, 11.006], [2.281, 7.279, 9.612], [8.864, 7.868, 6.463], [10.41, 1.941, 11.906], [1.713, 5.99, 10.467], [5.533, 2.681, 6.801], [7.373, 4.471, 6.161], [2.384, 2.802, 9.016], [3.956, 1.344, 15.029], [9.236, 3.909, 10.408], [5.084, 4.994, 11.95], [10.433, 10.126, 8.692], [4.551, 9.9, 10.374], [9.028, 1.423, 9.863], [9.05, 8.092, 10.542], [3.314, 1.73, 9.793], [7.891, 7.514, 9.528], [9.747, 3.645, 5.512], [7.304, 3.575, 8.605], [9.928, 2.061, 5.892], [8.588, 8.249, 13.327], [0.376, 8.742, 12.613], [4.35, 5.27, 8.921], [6.373, 3.944, 7.311], [2.211, 8.519, 10.657], [0.784, 9.171, 7.68], [3.167, 4.187, 8.802], [0.078, 3.967, 15.431], [0.944, 4.272, 12.32], [6.188, 0.344, 5.782], [8.029, 0.079, 7.627], [1.421, 7.861, 8.365], [0.636, 2.846, 12.998], [2.064, 2.247, 7.553], [4.922, 0.519, 8.135], [5.644, 2.062, 12.072], [10.311, 8.581, 6.542], [8.949, 4.845, 6.294], [3.718, 6.763, 9.0], [3.476, 4.823, 12.221], [6.065, 9.192, 14.864], [8.485, 4.56, 9.152], [4.663, 0.849, 9.689], [1.906, 10.106, 6.996], [2.13, 1.106, 6.42], [10.06, 2.526, 10.455], [5.07, 1.144, 6.634], [5.334, 5.141, 7.652], [3.178, 1.174, 13.591], [2.674, 3.68, 17.797], [6.51, 1.21, 13.15], [7.865, 5.925, 9.716], [7.746, 10.481, 6.022], [3.649, 1.097, 5.836], [9.071, 6.394, 5.788], [5.184, 5.132, 10.321], [5.906, 3.631, 12.293], [9.815, 1.931, 7.521], [0.899, 1.515, 5.421], [5.842, 1.624, 10.51], [9.45, 4.824, 7.85], [9.256, 0.728, 8.46], [8.181, 7.773, 7.948], [7.981, 8.925, 5.582], [1.859, 6.704, 13.019], [6.155, 9.04, 12.377], [8.751, 1.072, 5.304], [1.995, 5.454, 11.99], [6.427, 8.084, 9.948], [0.972, 2.865, 9.759], [1.362, 6.454, 19.846], [6.568, 9.092, 23.136], [1.19, 7.638, 18.06], [8.318, 6.508, 22.037], [4.815, 1.256, 22.035], [3.06, 5.188, 19.198], [4.815, 6.505, 22.038], [5.712, 6.088, 12.982], [6.43, 5.344, 19.368], [6.374, 10.451, 17.365], [10.095, 10.294, 19.466], [4.711, 6.194, 19.997], [1.314, 10.387, 23.506], [3.58, 8.051, 14.172], [10.07, 5.099, 21.558], [1.269, 1.136, 19.921], [10.067, 9.094, 23.137], [1.315, 6.506, 22.042], [10.063, 10.348, 21.553], [2.631, 1.2, 17.694], [8.326, 0.86, 19.805], [3.064, 10.344, 21.551], [10.067, 3.842, 23.139], [6.567, 2.369, 21.747], [1.314, 2.693, 23.562], [3.896, 9.163, 17.944], [5.501, 8.705, 16.91], [1.365, 3.949, 19.783], [1.486, 9.241, 19.222], [8.318, 7.943, 23.564], [5.133, 2.184, 17.31], [4.815, 10.384, 23.508], [6.595, 1.354, 18.85], [10.067, 7.625, 21.747], [3.998, 4.253, 15.61], [4.101, 1.769, 12.423], [8.314, 10.385, 23.512], [3.123, 10.475, 19.218], [8.317, 1.257, 22.037], [3.067, 9.092, 23.135], [8.446, 7.258, 17.716], [1.316, 7.946, 23.566], [4.841, 1.029, 19.821], [2.738, 6.442, 17.655], [6.568, 10.342, 21.551], [3.065, 7.618, 21.75], [5.205, 6.797, 15.712], [8.34, 6.129, 19.823], [9.676, 3.515, 18.454], [1.072, 2.507, 18.394], [10.066, 2.376, 21.744], [9.79, 1.157, 15.892], [1.184, 7.755, 15.993], [6.567, 7.619, 21.748], [8.313, 5.134, 23.509], [10.261, 8.392, 14.746], [9.603, 8.592, 18.644], [6.558, 7.736, 18.217], [4.816, 2.692, 23.561], [3.062, 5.092, 21.555], [-0.292, 5.104, 19.525], [0.669, 2.715, 16.322], [6.564, 5.093, 21.553], [3.065, 2.369, 21.748], [4.814, 5.134, 23.511], [3.065, 3.841, 23.139], [8.318, 2.693, 23.564], [1.313, 1.258, 22.033], [-0.26, 6.209, 17.844], [4.816, 7.944, 23.562], [6.566, 3.84, 23.137], [1.316, 5.136, 23.518], [8.219, 0.358, 14.842], [8.782, 8.023, 15.977], [6.313, 1.386, 15.515], [1.147, 4.996, 14.991], [4.247, 7.776, 11.807], [-0.163, 0.782, 17.76], [6.982, 3.39, 18.961], [7.49, 10.031, 13.376], [8.051, 1.872, 16.951], [5.515, 4.99, 16.294], [2.729, 10.206, 13.099], [9.216, 4.514, 16.026], [5.276, 7.784, 13.73], [10.03, 2.949, 14.209], [0.273, 10.196, 15.121], [4.916, 4.859, 18.028], [3.585, 2.511, 16.629], [6.687, 3.651, 15.78], [2.438, 8.508, 12.465], [7.324, 5.472, 17.451], [1.888, 2.142, 13.692], [8.075, 3.715, 17.217], [2.784, 6.285, 15.355]]}, "notes_on_the_results": {"known_limit": "Where our DFT code holds a lanthanide's 4f shell in the core, it uses pslibrary's PAW files with an added f projector. That projector was set by agreement with VASP, so a repeat in VASP isn't wholly independent. "}, "run_times": ["melt and quench of 2 cells with the learned potential PET-MAD, 64 runs (167 atoms): 2,048 to 5,146 s each on 4 vCPUs (AMD EPYC, Intel Xeon).", "r²SCAN relaxation in our DFT code, 127 runs (167 atoms): 100 to 1,174 s each on 16 vCPUs (AMD EPYC, Intel Xeon).", "HSE06 single point in our DFT code, 4 runs (167 atoms): 507 to 1,115 s each on 16 vCPUs (AMD EPYC, Intel Xeon)."]}